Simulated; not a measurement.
{"formula": "FrCuCl2", "space_group": "Cmcm", "property": "relaxed structure and formation energy", "method": {"name": "r²SCAN+rVV10", "program": "dft", "known_error": "On compounds with a large volume per atom in our tests, it missed measured formation enthalpies by 0.06 eV per atom and volumes by 1.7% on average."}, "notes": ["The values with spin–orbit coupling rest on a further run, with no atom moved. All the others leave it out.", "The hull is built from a list of measured and predicted phases of these elements, in the same method. Most of those were relaxed by a learned potential and then loosely by DFT, which in a few left the potential's cell as it was.", "A label such as Cl1 counts that element's sites, in the structure's order.", "The formation energy is relative to bcc Fr (a calculated form, as the solid has never been made), fcc Cu and Cl₂ molecules.", "Nearly all the compounds of Fr from which the hull is built are copies of like elements' compounds, so a missing competing phase is likelier than usual.", "r²SCAN binds monovalent Cu in halides too weakly against divalent Cu and the metal, by 0.3 to 0.5 eV for each Cu atom in our tests against measurement. So it makes the real CuCl, CuBr and CuI unstable, and halides with less Cu too stable.", "Francium has no stable isotope, so this crystal is radioactive.", "r²SCAN+rVV10 puts Cu's and Ag's filled d levels too high, so such a compound's gap is typically 1 to 2 eV too narrow, and can close."], "values": {"formation_energy_eV_per_atom": -1.447, "energy_above_hull_meV_per_atom": 31, "band_gap_eV": 2.29, "gap_is_direct": true, "least_direct_gap_eV": 2.29, "density_g_per_cm3": 5.48, "volume_Å3_per_atom": 27.06, "magnetic_order": "none", "formation_energy_with_spin_orbit_eV_per_atom": -1.447, "band_gap_with_spin_orbit_eV": 2.25, "least_direct_gap_with_spin_orbit_eV": 2.25, "dimensions_of_bonding": 3, "is_polar": false, "nearest_neighbours_Å": {"Cu–Cl": 2.25, "Fr–Cl": 3.54}, "neighbours": {"Fr": "10 Cl at 3.54 to 4.01 Å and 5 Cu (1 at 3.82 and 4 at 4.00 Å)", "Cu": "5 Cl (1 at 2.25, 2 at 2.28 and 2 at 3.07 Å) [CuCl₃ trigonal plane]", "Cl1": "1 Cu at 2.25 Å and 6 Fr (4 at 3.58 and 2 at 3.64 Å)", "Cl2": "4 Cu (2 at 2.28 and 2 at 3.07 Å, the nearest two 130° apart) and 4 Fr (2 at 3.54 and 2 at 4.01 Å)"}, "lowest_mixture_of_other_formulas": [{"formula": "Fr2CuCl4", "space_group": "Cmce", "share_of_atoms": 0.875, "formation_energy_eV_per_atom": -1.689, "structure_is_by_analogy": true}, {"formula": "Cu", "share_of_atoms": 0.125}], "energy_above_that_mixture_meV_per_atom": 31}, "structure": {"cell": {"a": 4.141, "b": 18.122, "c": 5.77}, "sites": [["Fr", "4c", 0, 0.094, 0.25], ["Cu", "4c", 0, 0.3049, 0.25], ["Cl", "4c", 0, 0.429, 0.25], ["Cl", "4c", 0, 0.7522, 0.25]], "relaxed_in": "r²SCAN+rVV10", "before_relaxation": {"source": "a guess, made by putting other elements into another crystal's structure, with its cell estimated from like compounds, by learned potentials and a fit to DFT's volumes", "space_group": "Cmcm", "cell": {"a": 4.12, "b": 18.353, "c": 5.954}, "sites": [["Fr", "4c", 0, 0.0905, 0.25], ["Cu", "4c", 0, 0.3024, 0.25], ["Cl", "4c", 0, 0.4263, 0.25], ["Cl", "4c", 0, 0.7455, 0.25]]}}, "notes_on_the_results": {"notes": ["DFT reaches this structure both by itself and after a learned potential has taken the relaxation's first steps. No distortion of lower symmetry was looked for, except any that an order of spins or orbitals brings, so the crystal may be unstable against one.", "Through its 5 Cl, Cu shares edges with 4 Cu, and corners with 4 Cu (Cu–Cl–Cu 130 to 141°). That count leaves out Fr.", "Another structure of this formula, one built by analogy with a form of CsAgCl₂, in space group P4/nmm, lies 36 meV per atom above the crystal.", "The relaxed crystal is itself among the listed phases, one built by analogy with a form of CsAgCl₂.", "No moments survive from a start with parallel spins.", "The band gap is direct, at Γ."]}, "run_times": {"relaxation_and_ground_state": ["The learned potential PET-MAD, first guess at the structure, which DFT may not use (8 atoms): 12 s on 4 vCPUs (Intel Xeon).", "r²SCAN+rVV10 single point, 4 runs (8 atoms): from 32 s (36 k-points) to 75 s (48 k-points, spin-polarised) on 4 vCPUs (Intel Xeon), summing to 3.8 min.", "r²SCAN+rVV10 relaxation, 2 runs (8 atoms, 6 steps): 2.3 min (36 k-points) and 2.5 min (48 k-points) on 4 vCPUs (Intel Xeon).", "r²SCAN+rVV10 single point with band energies, 2 runs (8 atoms, 48 k-points): 27 s (bands at 4 k-points) and 42 s (bands at 63 k-points) on 4 vCPUs (Intel Xeon).", "r²SCAN+rVV10+SOC single point with band energies (8 atoms, 36 k-points, bands at 9 k-points): 52 s on 16 vCPUs (Intel Xeon).", "Together these used 54 vCPU-minutes."]}}